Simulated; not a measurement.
{"formula": "Ti7MoN8", "space_group": "Fm-3m", "property": "optical response and colour of a metal", "method": {"name": "r²SCAN", "program": "dft", "known_error": "In our tests on 21 metals, its reflectance near 633 nm missed the measured one by 4 percentage points in the median, but by 19 to 28 in copper, TiN and AuAl₂, and in an earlier test by 38 in VN."}, "notes": ["The spectrum is that of independent particles, without local fields or spin–orbit coupling. The free electrons' damping isn't calculated, but taken as 0.1 eV. The transitions between bands are smeared by 0.1 eV, and their lifetimes, which would smooth peaks and dips, are left out.", "A reflectance is a flat surface's at normal incidence, and the colour is that of its mirror reflection in daylight. They and ε are means over polarisations. The film is free-standing and has that mean ε, and the sunlight is AM1.5G. The sphere is far smaller than the wavelength, and a value for a range is a mean over photon energy. The dip is the lowest clear local minimum from 390 to 750 nm, and its place is only rough.", "The lowest plasmon is taken as the first energy at which ε₁ rises through zero with an ε₂ under 2, or under 5 if that zero is sharp. The strongest peak of energy loss can lie far higher."], "structure": {"cell": {"a": 8.484}, "sites": [["Ti", "4a", 0, 0, 0], ["Ti", "24d", 0, 0.25, 0.25], ["Mo", "4b", 0.5, 0.5, 0.5], ["N", "8c", 0.25, 0.25, 0.25], ["N", "24e", 0.2448, 0, 0]], "relaxed_in": "r²SCAN", "starting_structure": "an ordered model of a disordered alloy, made by putting other elements into a structure from the Materials Project or the Crystallography Open Database and relaxing it with the learned potential PET-OMat"}, "values": {"unscreened_plasma_energy_of_free_electrons_eV": 5.16, "lowest_plasmon_eV": 2.9, "interband_onset_eV": null, "width_of_clear_window_above_plasmon_eV": 0.0, "reflectance_percent": {"450 nm": 43, "550 nm": 75, "633 nm": 84, "650 nm": 84}, "permittivity_at_633_nm": {"ε1": -13, "ε2": 5.0}, "dip_in_reflectance": {"wavelength_nm": 410, "reflectance_percent": 19}, "interband_ε2": {"0.5 eV": 180, "0.75 eV": 68, "1 eV": 26, "1.25 eV": 17, "1.5 eV": 10, "2 eV": 4.4, "3 eV": 3.0, "5 eV": 5.7}, "plasmonic_quality_−ε1/ε2_at_633_nm": 2.7, "colour_CIELAB": {"L*": 89, "a*": -4, "b*": 29, "C*": 29}, "sunlight_absorbed_by_an_opaque_piece_percent": 23, "daylight_through_a_10_nm_film_percent": 56, "absorption_of_a_small_sphere_in_water_um2_per_um3": {"400 to 700 nm": 42, "700 to 1350 nm": 2.0}, "mean_interband_ε2_from_800_to_2500_nm": 51}, "ground_state": {"method": "r²SCAN", "program": "dft", "energy_above_hull_meV_per_atom": 29, "magnetic_order": "none"}, "notes_on_the_results": {"notes": ["With the transitions between bands, the lowest plasmon lies at 2.90 eV, where the mean ε₁ rises through zero and ε₂, with the free electrons' part, is 2.7. With such a loss a zero counts only if its width is under a fifth of its energy, and this one's width is 0.50 eV.", "Up to 8 eV, the mean ε₂ of the transitions between bands has a local peak of 10 at 6.8 eV. It is already over 1 at 0.3 eV, the lowest energy that is looked at, so no onset is given. It is over 1 at the plasmon, so no clear window, in which it would stay under 1, opens there.", "Between 0.5 and 5 eV, a small sphere of it in water absorbs with its most prominent peak at 2.65 eV, where its cross-section for each volume is 98 μm² per μm³ and ε is −3.0 + 2.8i. The sphere's plasmon needs ε₁ near −3.5 and a small ε₂."]}, "run_times": {"this_property": ["r²SCAN single point with independent-particle optics (16 atoms, 432 k-points, 93 empty bands): 17 min on 4 vCPUs (Intel Xeon)."]}}